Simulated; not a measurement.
{"formula": "Tl6SI4", "space_group": "P4/mnc", "property": "relaxed structure and ground state", "method": {"name": "r²SCAN+rVV10", "program": "dft", "spin_orbit_shift_from": {"band gap": "r²SCAN+rVV10+SOC", "formation energy": "r²SCAN+rVV10+SOC"}, "in_general": "The crystal is relaxed with density functional theory in a plane-wave PAW code, using r²SCAN+rVV10, with spin. That is r²SCAN, a meta-GGA functional, with the nonlocal rVV10 term for dispersion forces. DFT starts from a learned potential's guess (PET-MAD or PET-OMat) where that lies near the starting structure, and from the starting structure too where the guess goes far. A few collinear magnetic orders are tried wherever a moment survives, and the relaxation keeps the starting symmetry unless such an order lowers it. All this is at 0 K, for perfectly ordered crystals, without zero-point energy, spin–orbit coupling or a Hubbard U."}, "caution": "Some of these results are doubtful; see the notes after them.", "values": {"volume_Å3_per_atom": 36.45, "density_g_per_cm3": 7.31, "formation_energy_eV_per_atom": -0.652, "cohesive_energy_eV_per_atom": 2.74, "band_gap_eV": 1.75, "least_direct_gap_eV": 1.75, "formation_energy_with_spin_orbit_eV_per_atom": -0.571, "band_gap_with_spin_orbit_eV": 1.51, "magnetic_order": "none"}, "structure": {"cell": {"a": 9.123, "c": 9.635}, "sites": [["Tl", "4e", 0, 0, 0.2999], ["Tl", "8h", 0.1086, 0.3106, 0], ["S", "2a", 0, 0, 0], ["I", "8g", 0.1623, 0.6623, 0.25]], "relaxed_in": "r²SCAN+rVV10", "starting_structure": "a measured one from the Crystallography Open Database", "before_relaxation": {"space_group": "P4/mnc", "cell": {"a": 9.176, "c": 9.588}, "sites": [["Tl", "4e", 0, 0, 0.2984], ["Tl", "8h", 0.1076, 0.3101, 0], ["S", "2a", 0, 0, 0], ["I", "8g", 0.1623, 0.6623, 0.25]]}}, "measured": ["Measured at an unlisted temperature: a = 9.176 Å and c = 9.588 Å (Nguyen et al., Chemistry of Materials, 2013; COD 4001792). The relaxed volume is 0.7% smaller. In the measured cell, the relaxed fractional coordinates put every atom within 0.02 Å of its measured place."], "notes_on_the_results": {"notes": ["Relaxed Tl₆SI₄: space group P4/mnc, 22 atoms in the primitive cell, 36.45 Å³ per atom, 7.31 g/cm³", "Neighbours: Tl1 has 1 S at 2.89 Å and 4 I at 3.45 Å. Tl2 has 1 S at 3.00 Å, 6 I (4 at 3.46 and 2 at 4.04 Å) and 1 Tl at 3.98 Å. S has 6 Tl (2 at 2.89 and 4 at 3.00 Å). I has 8 Tl (2 at 3.45, 4 at 3.46 and 2 at 4.04 Å). The shortest Tl–Tl distance is 3.86 Å.", "Formation energy: −0.652 eV per atom, from hcp Tl (space group P6_3/mmc), orthorhombic S₈ (space group Fddd) and solid I₂ (space group Cmce).", "Magnetism: no moments survive from a start with parallel spins.", "Band gap (r²SCAN+rVV10): 1.75 eV, direct, at Γ.", "Band gap in r²SCAN+rVV10, with spin–orbit coupling: 1.51 eV, against 1.75 eV without it. The edges weren't searched for, so the gap with it may be narrower. With it the gap is direct, or nearly so.", "In r²SCAN+rVV10 the coupling raises the formation energy by 0.081 eV per atom, to −0.571."], "on_the_method": {"caveats": ["The edges weren't searched for, so the gap with spin–orbit coupling may be narrower. With it the gap is direct, or nearly so."]}}, "run_times": {"this_calculation": ["r²SCAN+rVV10 single point (22 atoms, 3×3×3 k-mesh, spin-polarised): 21 s on 16 vCPUs (Intel Xeon).", "r²SCAN+rVV10 single point (22 atoms, 8 k-points): 9 s on 4 vCPUs (AMD EPYC).", "r²SCAN+rVV10 relaxation, 2 runs (22 atoms): 19 s (54 k-points, 2 steps) and 24 s (3×3×3 k-mesh, 6 steps) on 16 vCPUs (Intel Xeon).", "r²SCAN+rVV10 single point with band energies, 2 runs (22 atoms, 3×3×3 k-mesh): 9 s (bands at 5 k-points) and 16 s (bands at 52 k-points) on 16 vCPUs.", "r²SCAN+rVV10+SOC single point with band energies (22 atoms, 8 k-points, bands at 10 k-points): 25 s on 16 vCPUs (Intel Xeon).", "Together these used 31 vCPU-minutes."]}}